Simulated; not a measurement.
{"formula": "Rb3La3HfTe8", "space_group": "R-3m", "property": "Bader charges", "method": {"name": "r²SCAN+rVV10, with Bader's analysis of the density", "program": "our DFT code", "known_error": "In our tests on over 100 crystals, our DFT code's and VASP's mean charges of an element differed by 0.01 e in the median, and by about 0.3 e at most, in perchlorates, where our DFT code's match a calculation with all the electrons."}, "notes": ["Sites are numbered by element in the order of the structure's list, and are given only where an element's atoms differ by 0.05 e or more.", "A Bader charge is not an oxidation state: in a salt it's usually smaller, and in an alloy it also counts how the atoms share the space.", "Our own script averages the atoms' charges, and gives any maximum of the density on a bond between two like atoms of a non-metal or metalloid to those atoms.", "The values leave out spin–orbit coupling.", "The remaining notes are on the crystal's structure and ground state.", "The gap in r²SCAN+rVV10 is typically 20 to 30% too narrow, by our tests.", "With spin–orbit coupling a gap in r²SCAN+rVV10 is usually too narrow, so it needn't be nearer the real one than the gap without."], "values": {"mean_charges_e": {"Rb": 0.79, "La": 1.75, "Hf": 1.92, "Te": -1.19}, "charges_of_unlike_sites_e": {"Te1": -1.26, "Te2": -1.17}, "mean_basin_volumes_Å3": {"Rb": 30.2, "La": 23.8, "Hf": 15.6, "Te": 51.3}}, "structure": {"cell": {"a": 9.132, "c": 25.797}, "sites": [["Rb", "9d", 0.5, 0, 0.5], ["La", "9e", 0.5, 0, 0], ["Hf", "3a", 0, 0, 0], ["Te", "6c", 0, 0, 0.2626], ["Te", "18h", 0.1525, 0.8475, 0.0654]], "relaxed_in": "r²SCAN+rVV10", "starting_structure": "a calculated one from the Alexandria database"}, "ground_state": {"method": "r²SCAN+rVV10", "program": "our DFT code", "energy_above_hull_meV_per_atom": 45, "magnetic_order": "none"}, "notes_on_the_results": {"notes": ["The basins leave out 5% of the cell, where the density is under 0.001 electrons per bohr³."]}, "run_times": {"this_property": ["Our DFT code, r²SCAN+rVV10 single point with Bader charges (15 atoms, 4×4×4 k-mesh): 1.8 min on 4 vCPUs (Intel Xeon)."]}}